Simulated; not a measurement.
{"material": "amorphous SiO₂/largely crystalline HfO₂ with an oxide layer of 50% Be and 50% Nb", "family": "dipole layers between amorphous silica and largely crystalline hafnia", "design": {"dopant": "Nb", "codopant": "Be", "share": 50}, "added_cations_1e14_per_cm2": {"Be": 3.63, "Nb": 3.63}, "method": "Learned potentials made this structure. NEP89 quenched the two films, and PET-MAD relaxed them, and then, with every mass set to 25 u, melted the middle of the stack at 5000 K, held it at 3200 K for 4.5 ps, cooled it to 1400 K in 9 ps and then to 100 K, and relaxed it. r²SCAN at 500 eV (PAW, Γ point, dipole correction) then relaxed it for up to 12 steps, towards 0.12 eV/Å. Atoms tagged 0 stayed where the potentials put them, and those tagged 2 moved as one body. The undoped stacks' and crystalline oxides' values were calculated beforehand in the DFT code, with the same PAW files. A threshold shift is the vacuum step of a blank, which is the same stack with a layer of HfO₂, less this stack's.", "check_against_measurements": "This method missed its check: for six elements, differences between mean shifts were 0.32 V off, where 0.25 was allowed and predicting no change gives 0.44. That supports a large change's direction, and not its size. The other quantities are unchecked. No measured shift was compared for Be. No measured shift was compared for Nb.", "limits": "There is no silicon channel, gate metal or fixed charge, and the layer was put at the interface by hand. The potentials have no explicit long-range electrostatics. PET-MAD's energies favour large dipoles more than r²SCAN's do, so it probably exaggerates differences between layers. The slab's free faces can set its gap. The melt's height is fixed by an assumed volume for each oxide, which the added thickness mostly repeats.", "note": "This is one small glass. Its step scatters from glass to glass by 0.6 to 1.2 V, depending on the layer, so only the mean of many is a prediction. A state's shares are as the DFT code divides it among the atoms, and another division would give other shares.", "zero_of_the_shifts": "The blank only adds HfO₂ to HfO₂, which should shift nothing, yet its vacuum step lies 0.26 ± 0.05 V from that of the stack with no layer, for an unknown cause. So the zero of these shifts is unsure by about that much, and those from the blank were mostly more negative than the measured ones. This layer's mean shift is negative from the blank and positive from the stack with no layer, so the calculation doesn't show which way it moves a threshold.", "threshold_shift_of_all_cells_V": {"mean": -0.103, "standard_error": 0.074, "cells": 126, "mean_from_the_stack_with_no_layer": 0.166}, "r2SCAN": {"vacuum_step_hafnia_less_silica_eV": -2.018, "slab_gap_eV": 3.753, "highest_filled_state_shares": {"O": 0.94, "Si": 0.03, "Hf": 0.0, "Be": 0.02, "Nb": 0.01}, "lowest_empty_state_shares": {"O": 0.33, "Si": 0.03, "Hf": 0.01, "Be": 0.0, "Nb": 0.62}, "threshold_shift_V": 0.649, "largest_force_left_eV_per_angstrom": 0.095, "dopants": {"Be": {"effective_coordination_number": 2.91, "oxygen_bond_angstrom": 1.532, "share_of_its_oxygens_on_Si": 0.3, "share_of_its_oxygens_on_Hf": 0.4}, "Nb": {"effective_coordination_number": 4.23, "oxygen_bond_angstrom": 1.884, "share_of_its_oxygens_on_Si": 0.63, "share_of_its_oxygens_on_Hf": 0.26}}, "Si_O_Si_bridges": 39, "oxygens_on_one_Si": 18, "O_O_bonds": 0}, "structure_from_the_learned_potentials": {"cell_angstrom": [10.5, 10.5, 29.0], "elements": "O O Si O O O O Si Si O O Si O O O Si O O Si Si Si O O Si O O O Si O O Si Si O O O O O Si Si O O O Si Si O O Si O O Si O O O O O O O O O Si O Si Si O O O O Si Si O O Si Hf O O O Hf Hf O O O Hf O Hf O Hf Hf O O Hf Hf O O O O Hf O O O O Hf Hf O Hf Hf O O O O O O O O O Hf Hf Hf Hf O O O O O Hf O O Hf O O O O Hf O O O Hf Hf O O O Hf O O O O Be O O O Be Nb Nb O Be O Nb O O O Nb Be O O O O O", "tags": "1000101110101100011011011111001100111011010100010001010111100101000010001122121211112122222221222112121221121122111212221221111111121222112212211111111111111111111111", "positions_angstrom": [[0.269, 2.355, 12.778], [0.514, 7.755, 8.183], [7.578, 5.099, 6.222], [5.448, 2.96, 7.576], [2.911, 2.008, 12.777], [6.96, 9.418, 6.005], [8.654, 7.65, 11.803], [9.561, 2.344, 13.863], [2.844, 0.404, 9.791], [1.35, 4.02, 5.638], [7.3, 8.96, 16.157], [0.034, 3.964, 6.622], [1.616, 0.946, 10.776], [6.751, 5.63, 12.584], [3.249, 5.728, 5.868], [6.077, 6.374, 8.476], [7.47, 6.648, 5.648], [9.658, 6.444, 9.686], [1.527, 1.331, 12.402], [3.808, 7.034, 6.632], [7.242, 1.845, 11.801], [7.829, 0.769, 10.772], [5.039, 7.69, 5.803], [9.6, 4.994, 15.559], [0.574, 8.234, 10.867], [7.474, 9.888, 13.759], [5.952, 1.148, 12.459], [3.213, 8.454, 14.794], [6.71, 7.757, 7.909], [0.316, 5.029, 7.813], [8.083, 0.062, 9.356], [3.95, 8.935, 11.847], [4.504, 6.445, 8.006], [2.979, 3.756, 7.709], [9.7, 1.076, 14.911], [3.818, 10.216, 10.898], [8.214, 2.244, 13.018], [4.164, 3.02, 8.533], [9.46, 7.879, 10.47], [7.468, 7.267, 14.115], [4.05, 3.232, 5.385], [1.79, 6.069, 9.842], [5.555, 2.891, 5.97], [7.948, 8.677, 14.739], [9.461, 0.794, 8.816], [3.743, 1.508, 8.941], [9.966, 0.881, 7.286], [8.632, 9.038, 9.618], [0.534, 10.145, 6.974], [2.902, 4.169, 6.118], [2.411, 9.718, 8.713], [6.063, 6.154, 10.068], [6.595, 4.036, 5.458], [6.846, 3.213, 11.052], [0.008, 2.388, 7.01], [5.469, 9.001, 12.403], [2.219, 4.179, 14.051], [1.598, 6.433, 12.483], [3.341, 7.7, 11.004], [0.559, 6.25, 8.824], [9.084, 4.483, 6.056], [5.978, 10.28, 13.303], [1.488, 8.949, 7.628], [4.514, 3.893, 9.836], [8.576, 0.774, 6.476], [6.12, 1.372, 5.795], [6.996, 5.216, 7.757], [7.029, 0.372, 6.731], [1.805, 7.17, 11.047], [2.605, 8.134, 6.742], [6.599, 0.377, 8.355], [6.583, 7.89, 6.284], [4.452, 6.353, 16.376], [2.992, 9.065, 19.96], [6.538, 5.548, 23.607], [1.62, 0.3, 21.801], [4.442, 3.975, 19.351], [2.73, 9.047, 22.083], [1.168, 3.642, 18.448], [9.396, 3.798, 21.602], [0.618, 5.226, 16.217], [1.685, 5.583, 18.126], [5.59, 0.631, 17.545], [9.835, 3.716, 19.543], [4.096, 2.05, 23.571], [1.751, 9.016, 18.218], [0.144, 0.296, 23.188], [4.15, 0.3, 21.607], [9.345, 2.049, 23.562], [2.733, 2.049, 22.092], [7.98, 5.547, 22.079], [9.343, 5.552, 23.558], [6.54, 9.043, 23.607], [2.992, 2.108, 19.83], [1.287, 2.048, 23.615], [5.395, 0.294, 23.192], [4.147, 3.797, 21.608], [0.6, 7.354, 17.938], [3.099, 0.088, 17.906], [6.866, 3.795, 21.8], [4.432, 7.258, 19.508], [5.394, 7.294, 23.185], [5.578, 5.555, 19.768], [5.394, 3.796, 23.193], [7.982, 2.046, 22.085], [8.311, 5.458, 19.902], [2.987, 5.574, 19.92], [1.617, 3.798, 21.802], [5.485, 9.095, 19.358], [5.515, 2.065, 19.694], [9.394, 7.296, 21.596], [6.866, 0.296, 21.798], [3.572, 4.86, 17.554], [2.377, 9.6, 15.62], [7.039, 2.105, 18.364], [0.142, 3.797, 23.19], [7.113, 8.987, 18.094], [2.73, 5.549, 22.085], [1.286, 5.55, 23.609], [9.398, 0.301, 21.6], [8.276, 7.352, 18.161], [4.144, 7.295, 21.601], [6.539, 2.044, 23.611], [4.339, 0.352, 19.487], [8.257, 2.007, 20.012], [0.301, 1.785, 19.63], [9.522, 0.254, 19.53], [5.549, 5.495, 15.109], [9.443, 3.489, 14.981], [0.266, 5.571, 19.649], [5.001, 0.123, 14.553], [0.142, 7.297, 23.182], [8.246, 9.077, 19.963], [1.613, 7.298, 21.79], [4.097, 9.045, 23.558], [7.98, 9.046, 22.077], [7.308, 5.433, 18.128], [1.13, 0.081, 13.435], [6.864, 7.297, 21.79], [1.288, 9.044, 23.607], [9.718, 7.328, 19.51], [9.346, 9.048, 23.553], [4.095, 5.55, 23.563], [9.616, 8.765, 14.829], [5.79, 6.983, 17.752], [1.637, 2.372, 19.148], [2.576, 6.942, 15.128], [3.1, 8.792, 13.24], [4.358, 4.322, 12.499], [6.505, 5.992, 14.093], [5.626, 4.635, 11.23], [0.326, 10.147, 15.168], [0.307, 9.175, 19.645], [7.735, 6.851, 12.594], [8.128, 0.329, 18.05], [4.15, 0.507, 16.217], [3.609, 2.106, 16.01], [0.396, 10.184, 17.08], [9.96, 5.779, 14.135], [1.362, 5.72, 14.182], [3.271, 3.41, 13.13], [8.33, 5.495, 16.351], [5.984, 3.823, 17.908], [4.583, 8.272, 15.586], [3.111, 7.407, 17.928], [8.521, 3.567, 18.058]]}, "structure_after_r2SCAN": {"cell_angstrom": [10.5, 10.5, 29.0], "elements": "O O Si O O O O Si Si O O Si O O O Si O O Si Si Si O O Si O O O Si O O Si Si O O O O O Si Si O O O Si Si O O Si O O Si O O O O O O O O O Si O Si Si O O O O Si Si O O Si Hf O O O Hf Hf O O O Hf O Hf O Hf Hf O O Hf Hf O O O O Hf O O O O Hf Hf O Hf Hf O O O O O O O O O Hf Hf Hf Hf O O O O O Hf O O Hf O O O O Hf O O O Hf Hf O O O Hf O O O O Be O O O Be Nb Nb O Be O Nb O O O Nb Be O O O O O", "tags": "1000101110101100011011011111001100111011010100010001010111100101000010001122121211112122222221222112121221121122111212221221111111121222112212211111111111111111111111", "positions_angstrom": [[0.319, 2.373, 12.73], [0.514, 7.755, 8.183], [7.578, 5.099, 6.222], [5.448, 2.96, 7.576], [2.972, 2.08, 12.671], [6.96, 9.418, 6.005], [8.721, 7.678, 11.815], [9.62, 2.336, 13.817], [2.849, 0.408, 9.773], [1.35, 4.02, 5.638], [7.434, 8.969, 16.099], [0.034, 3.964, 6.622], [1.623, 0.964, 10.738], [6.866, 5.589, 12.566], [3.249, 5.728, 5.868], [6.077, 6.374, 8.476], [7.47, 6.648, 5.648], [9.675, 6.444, 9.703], [1.59, 1.375, 12.35], [3.808, 7.034, 6.632], [7.28, 1.85, 11.78], [7.846, 0.75, 10.768], [5.039, 7.69, 5.803], [9.667, 4.995, 15.485], [0.619, 8.249, 10.839], [7.538, 9.88, 13.69], [5.988, 1.162, 12.444], [3.313, 8.441, 14.735], [6.71, 7.757, 7.909], [0.316, 5.029, 7.813], [8.088, 0.054, 9.348], [4.002, 8.936, 11.788], [4.504, 6.445, 8.006], [2.979, 3.756, 7.709], [9.777, 1.057, 14.848], [3.827, 10.237, 10.883], [8.26, 2.232, 12.997], [4.164, 3.02, 8.533], [9.494, 7.896, 10.462], [7.545, 7.252, 14.092], [4.05, 3.232, 5.385], [1.808, 6.07, 9.814], [5.555, 2.891, 5.97], [8.044, 8.677, 14.664], [9.461, 0.794, 8.816], [3.743, 1.508, 8.941], [9.966, 0.881, 7.286], [8.647, 9.031, 9.602], [0.534, 10.145, 6.974], [2.902, 4.169, 6.118], [2.411, 9.718, 8.713], [6.082, 6.176, 10.07], [6.595, 4.036, 5.458], [6.902, 3.22, 11.031], [0.008, 2.388, 7.01], [5.527, 9.008, 12.326], [2.28, 4.182, 14.034], [1.677, 6.44, 12.434], [3.387, 7.715, 10.93], [0.559, 6.25, 8.824], [9.084, 4.483, 6.056], [6.036, 10.269, 13.247], [1.488, 8.949, 7.628], [4.554, 3.886, 9.833], [8.576, 0.774, 6.476], [6.12, 1.372, 5.795], [6.996, 5.216, 7.757], [7.029, 0.372, 6.731], [1.853, 7.187, 10.999], [2.605, 8.134, 6.742], [6.599, 0.377, 8.355], [6.583, 7.89, 6.284], [4.537, 6.325, 16.3], [3.079, 9.06, 19.884], [6.637, 5.546, 23.532], [1.718, 0.298, 21.726], [4.528, 3.98, 19.288], [2.829, 9.045, 22.008], [1.251, 3.638, 18.37], [9.494, 3.797, 21.528], [0.673, 5.24, 16.157], [1.762, 5.573, 18.057], [5.63, 0.67, 17.468], [9.918, 3.708, 19.465], [4.194, 2.048, 23.496], [1.834, 9.012, 18.148], [0.242, 0.295, 23.113], [4.248, 0.299, 21.532], [9.443, 2.048, 23.487], [2.832, 2.048, 22.017], [8.078, 5.546, 22.004], [9.441, 5.551, 23.483], [6.638, 9.041, 23.532], [3.076, 2.124, 19.754], [1.385, 2.046, 23.54], [5.493, 0.293, 23.117], [4.245, 3.795, 21.533], [0.684, 7.35, 17.876], [3.157, 0.105, 17.843], [6.964, 3.794, 21.725], [4.513, 7.262, 19.429], [5.492, 7.293, 23.11], [5.658, 5.563, 19.706], [5.492, 3.794, 23.118], [8.08, 2.045, 22.01], [8.399, 5.444, 19.828], [3.072, 5.578, 19.851], [1.715, 3.796, 21.727], [5.565, 9.102, 19.269], [5.61, 2.053, 19.647], [9.492, 7.295, 21.521], [6.965, 0.295, 21.723], [3.655, 4.852, 17.5], [2.488, 9.596, 15.557], [7.108, 2.102, 18.298], [0.24, 3.796, 23.116], [7.202, 8.966, 18.027], [2.828, 5.548, 22.01], [1.384, 5.549, 23.534], [9.496, 0.3, 21.525], [8.365, 7.337, 18.097], [4.243, 7.294, 21.526], [6.637, 2.042, 23.536], [4.421, 0.359, 19.402], [8.349, 2.014, 19.935], [0.393, 1.773, 19.546], [9.603, 0.257, 19.454], [5.662, 5.442, 15.083], [9.519, 3.48, 14.935], [0.349, 5.565, 19.58], [5.068, 0.071, 14.514], [0.24, 7.296, 23.108], [8.336, 9.071, 19.886], [1.711, 7.296, 21.716], [4.195, 9.044, 23.483], [8.078, 9.045, 22.002], [7.396, 5.424, 18.05], [1.256, 0.127, 13.401], [6.962, 7.295, 21.715], [1.386, 9.043, 23.532], [9.809, 7.328, 19.437], [9.444, 9.047, 23.478], [4.193, 5.549, 23.488], [9.716, 8.756, 14.712], [5.868, 6.976, 17.682], [1.72, 2.369, 19.066], [2.632, 6.952, 15.081], [3.168, 8.769, 13.184], [4.389, 4.418, 12.464], [6.611, 5.952, 14.064], [5.681, 4.644, 11.205], [0.416, 10.14, 15.088], [0.388, 9.182, 19.563], [7.828, 6.819, 12.578], [8.189, 0.322, 17.99], [4.184, 0.527, 16.143], [3.618, 2.107, 15.882], [0.489, 10.181, 16.993], [10.02, 5.77, 14.061], [1.426, 5.728, 14.124], [3.32, 3.472, 13.065], [8.387, 5.495, 16.266], [6.064, 3.821, 17.859], [4.693, 8.217, 15.491], [3.199, 7.408, 17.85], [8.604, 3.567, 17.983]]}, "run_times": ["melt and quench of 2 cells with the learned potential PET-MAD, 64 runs (166 atoms): 3,505 to 8,430 s each on 4 vCPUs (AMD EPYC).", "r²SCAN relaxation, 128 runs (166 atoms): 115 to 928 s each on 16 vCPUs (AMD EPYC, Intel Xeon).", "HSE06 single point, 4 runs (166 atoms): 408 to 660 s each on 16 vCPUs (AMD EPYC, Intel Xeon)."]}